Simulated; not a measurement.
{"formula": "UAl3", "space_group": "Pm-3m", "property": "relaxed structure and ground state", "method": {"name": "B3LYP", "program": "dft", "in_general": "The crystal is relaxed with density functional theory in a plane-wave PAW code, using B3LYP, a hybrid functional that was fitted to molecules, with a fifth of exact exchange, with spin. DFT starts from a learned potential's guess (PET-MAD or PET-OMat) where that lies near the starting structure, and from the starting structure too where the guess goes far. A few collinear magnetic orders are tried wherever a moment survives, and the relaxation keeps the starting symmetry unless such an order lowers it. All this is at 0 K, for perfectly ordered crystals, without zero-point energy, spin–orbit coupling, a Hubbard U or long-range dispersion forces. Here r²SCAN relaxes each crystal first and searches its magnetic orders. B3LYP then relaxes it again on a coarser k-mesh, and its energy is corrected to the usual mesh by the change that r²SCAN shows between the two. In HSE06, where we tested it, that leaves an error of about 2 meV per atom in an insulator, and up to 20 in a metal. Where both functionals give a crystal no moments and a gap of over 0.15 eV, and r²SCAN shows that the coarser mesh displaces its structure, that is corrected in the same way.", "caveats": ["Elemental U has several states of the f electrons in B3LYP, and we haven't checked that the lowest is found. So a formation energy is less sure than usual.", "The moments on uranium are the spins alone, without the orbital moment, which opposes the spin and is usually as large or larger. The real moments on uranium, and their order, may be quite different, and in many such metals they vanish."]}, "notes": ["The moments on uranium are the spins alone, without the orbital moment, which opposes the spin and is usually as large or larger. The real moments on uranium, and their order, may be quite different, and in many such metals they vanish.", "Uranium has no stable isotope, so this crystal is radioactive.", "B3LYP began from r²SCAN's result, and ran on a coarser k-mesh. Its energy is corrected to the usual mesh by the change that r²SCAN shows between the two, which in a metal leaves it uncertain by 5 to 20 meV per atom.", "Elemental U has several states of the f electrons in B3LYP, and we haven't checked that the lowest is found. So a formation energy is less sure than usual."], "values": {"volume_Å3_per_atom": 20.56, "density_g_per_cm3": 6.44, "formation_energy_eV_per_atom": -0.566, "band_gap_eV": 0.0, "magnetic_order": "antiferromagnetic", "net_spin_moment_μB_per_formula_unit": 0.0, "largest_atomic_spin_moment_μB": 2.42}, "structure": {"cell": {"a": 4.349}, "sites": [["U", "1a", 0, 0, 0], ["Al", "3c", 0, 0.5, 0.5]], "relaxed_in": "B3LYP", "starting_structure": "a calculated one from the Materials Project", "before_relaxation": {"space_group": "Pm-3m", "cell": {"a": 4.28}, "sites": [["U", "1a", 0, 0, 0], ["Al", "3c", 0, 0.5, 0.5]]}}, "notes_on_the_results": {"notes": ["Relaxed UAl₃: space group Pm-3m, 4 atoms in the primitive cell, 20.56 Å³ per atom, 6.44 g/cm³", "Neighbours: U has 12 Al at 3.08 Å [cuboctahedron]. Al has 4 U at 3.08 Å and 8 Al at 3.08 Å [cuboctahedron].", "Formation energy: −0.566 eV per atom, from α-U (space group Cmcm) and fcc Al (space group Fm-3m).", "Magnetism: antiferromagnetic, with no net moment. Spins are opposed in all of the U–U pairs at 4.35 Å and in none at 6.15 Å. The spins form alternating (111) layers, 2.5 Å apart. The moments within atomic spheres, whose radii are about 0.4 of each atom's shortest bond and so grow with it, are U ±2.42 μB. r²SCAN searched the magnetic orders from five collinear starts, and its best with opposed spins was then relaxed in B3LYP, as were parallel spins. In B3LYP it lies 104 meV per U below them, give or take 80 on these k-meshes. In r²SCAN itself, the best order with opposed spins lies 150 meV per U below parallel spins.", "r²SCAN had relaxed the crystal to 19.71 Å³ per atom.", "Band gap (B3LYP): none, so it is a metal."]}, "run_times": {"this_calculation": ["r²SCAN single point, 12 runs: from 3 s (4 atoms, 500 k-points, light settings) to 44 s (8 atoms, 8×8×8 k-mesh, spin-polarised) on 4 vCPUs, summing to 2.9 min.", "r²SCAN relaxation (4 atoms, 500 k-points, spin-polarised, 5 steps): 29 s on 4 vCPUs (Intel Xeon).", "r²SCAN relaxation (4 atoms, 2,916 k-points, spin-polarised, 4 steps): 19 s on 16 vCPUs (Intel Xeon).", "B3LYP single point, 4 runs (spin-polarised): from 40 s (4 atoms, 250 k-points) to 91 s (8 atoms, 5×5×5 k-mesh) on 16 vCPUs (Intel Xeon), summing to 4.0 min.", "PBEsol+U single point, 5 runs (spin-polarised): from 3 s (4 atoms, 32 k-points) to 9 s (8 atoms, 16 k-points) on 4 vCPUs (Intel Xeon), summing to 28 s.", "PBEsol+U search for the lowest filling of the orbitals, 2 runs (spin-polarised, light settings): 5 s (8 atoms, 16 k-points) and 16 s (4 atoms, 32 k-points) on 4 vCPUs (Intel Xeon).", "B3LYP relaxation, 2 runs (spin-polarised): 80 s (4 atoms, 250 k-points, 5 steps) and 3.2 min (8 atoms, 5×5×5 k-mesh, 4 steps) on 16 vCPUs.", "Together these used 2.6 vCPU-hours."]}}